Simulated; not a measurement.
{"material": "amorphous SiO₂/largely crystalline HfO₂ with an oxide layer of 50% Ge and 50% Lu", "family": "dipole layers between amorphous silica and largely crystalline hafnia", "design": {"dopant": "Ge", "codopant": "Lu", "share": 50}, "added_cations_1e14_per_cm2": {"Ge": 3.63, "Lu": 3.63}, "method": "Learned potentials made this structure. NEP89 quenched the two films, and PET-MAD relaxed them, and then, with every mass set to 25 u, melted the middle of the stack at 5000 K, held it at 3200 K for 4.5 ps, cooled it to 1400 K in 9 ps and then to 100 K, and relaxed it. r²SCAN at 500 eV (PAW, Γ point, dipole correction) then relaxed it for up to 12 steps, towards 0.12 eV/Å. Atoms tagged 0 stayed where the potentials put them, and those tagged 2 moved as one body. The undoped stacks' and crystalline oxides' values were calculated beforehand in the DFT code, with the same PAW files. A threshold shift is the vacuum step of a blank, which is the same stack with a layer of HfO₂, less this stack's.", "check_against_measurements": "This method missed its check: for six elements, differences between mean shifts were 0.32 V off, where 0.25 was allowed and predicting no change gives 0.44. That supports a large change's direction, and not its size. The other quantities are unchecked. No measured shift was compared for Ge. No measured shift was compared for Lu.", "limits": "There is no silicon channel, gate metal or fixed charge, and the layer was put at the interface by hand. The potentials have no explicit long-range electrostatics. PET-MAD's energies favour large dipoles more than r²SCAN's do, so it probably exaggerates differences between layers. The slab's free faces can set its gap. The melt's height is fixed by an assumed volume for each oxide, which the added thickness mostly repeats.", "note": "This is one small glass. Its step scatters from glass to glass by 0.6 to 1.2 V, depending on the layer, so only the mean of many is a prediction. A state's shares are as the DFT code divides it among the atoms, and another division would give other shares.", "zero_of_the_shifts": "The blank only adds HfO₂ to HfO₂, which should shift nothing, yet its vacuum step lies 0.26 ± 0.05 V from that of the stack with no layer, for an unknown cause. So the zero of these shifts is unsure by about that much, and those from the blank were mostly more negative than the measured ones. This layer's mean shift is negative from the blank and positive from the stack with no layer, so the calculation doesn't show which way it moves a threshold.", "threshold_shift_of_all_cells_V": {"mean": -0.124, "standard_error": 0.075, "cells": 124, "mean_from_the_stack_with_no_layer": 0.142}, "r2SCAN": {"vacuum_step_hafnia_less_silica_eV": -0.69, "slab_gap_eV": 4.221, "highest_filled_state_shares": {"O": 0.93, "Si": 0.0, "Hf": 0.06, "Ge": 0.01, "Lu": 0.0}, "lowest_empty_state_shares": {"O": 0.48, "Si": 0.01, "Hf": 0.48, "Ge": 0.02, "Lu": 0.01}, "threshold_shift_V": -0.699, "largest_force_left_eV_per_angstrom": 0.115, "dopants": {"Ge": {"effective_coordination_number": 3.93, "oxygen_bond_angstrom": 1.76, "share_of_its_oxygens_on_Si": 0.27, "share_of_its_oxygens_on_Hf": 0.47}, "Lu": {"effective_coordination_number": 5.03, "oxygen_bond_angstrom": 2.192, "share_of_its_oxygens_on_Si": 0.28, "share_of_its_oxygens_on_Hf": 0.67}}, "Si_O_Si_bridges": 44, "oxygens_on_one_Si": 8, "O_O_bonds": 0}, "structure_from_the_learned_potentials": {"cell_angstrom": [10.5, 10.5, 29.0], "elements": "O O O Si O O Si Si O O O O O O Si O O Si Si O O O Si O O Si Si Si Si O O O Si Si O O O O O O O O O Si O Si O O O O O O Si Si Si O Si O Si O Si O O Si O Si Si O O O O O O O Hf O O O Hf O O O Hf O O O O Hf Hf Hf O Hf Hf Hf O Hf Hf O Hf O Hf Hf O O O Hf Hf O O O O O Hf O O O Hf O O O Hf Hf O Hf O Hf Hf O O O O O O O O O Hf O O O O O O O Ge O Ge Lu O O Lu O O Lu Lu O O O Ge O O O O O Ge O", "tags": "0010101110110011100001100000111101010111100011001100110001111111000011002121222112111212221121211121112122122111121222122221211111122211222212121111111111111111111111", "positions_angstrom": [[1.993, 1.491, 8.843], [4.124, 2.274, 7.446], [1.043, 2.266, 12.173], [9.264, 4.665, 5.922], [6.297, 7.538, 11.52], [5.684, 2.677, 5.415], [4.494, 10.056, 9.557], [5.137, 2.281, 10.954], [8.36, 8.946, 10.194], [8.797, 4.752, 7.476], [7.27, 9.689, 12.616], [1.462, 5.812, 9.662], [2.145, 7.383, 7.906], [10.11, 0.345, 8.598], [5.8, 4.947, 10.002], [8.405, 0.902, 10.292], [3.035, 3.595, 9.771], [0.971, 0.713, 7.836], [4.201, 2.12, 5.84], [4.209, 0.537, 5.478], [8.827, 8.846, 5.931], [4.426, 2.987, 12.226], [8.701, 10.24, 9.217], [0.707, 1.694, 6.553], [6.186, 9.282, 5.911], [2.077, 8.446, 6.674], [9.853, 7.606, 6.241], [4.667, 9.713, 6.299], [3.291, 2.091, 14.748], [10.43, 0.536, 13.934], [6.575, 5.103, 11.44], [6.794, 5.092, 8.752], [0.854, 7.152, 8.871], [3.806, 4.366, 12.872], [7.365, 2.613, 7.545], [5.544, 3.341, 9.842], [4.688, 10.034, 7.888], [1.412, 10.128, 11.866], [3.264, 9.184, 10.217], [0.781, 8.32, 9.997], [2.601, 0.994, 13.781], [10.065, 7.369, 7.868], [2.804, 2.816, 5.267], [7.881, 3.848, 8.463], [5.898, 9.634, 10.206], [8.112, 2.261, 11.042], [1.689, 9.894, 7.278], [1.978, 3.761, 7.544], [7.05, 6.764, 13.837], [4.352, 5.736, 9.971], [3.549, 8.567, 5.998], [7.71, 10.076, 7.935], [1.188, 0.812, 12.951], [2.823, 5.128, 10.248], [2.926, 2.761, 8.413], [8.186, 3.61, 5.249], [1.425, 3.113, 6.159], [4.784, 1.606, 15.112], [7.012, 8.969, 11.18], [8.914, 2.692, 12.362], [6.202, 6.277, 12.535], [6.588, 1.9, 11.676], [4.359, 1.086, 10.212], [1.904, 8.784, 11.104], [9.304, 6.249, 5.505], [7.235, 2.443, 5.923], [7.643, 9.903, 6.324], [7.726, 0.898, 5.632], [8.395, 3.392, 9.912], [2.681, 4.94, 11.866], [0.268, 4.088, 5.588], [0.856, 7.983, 5.69], [8.344, 4.887, 23.699], [10.088, 4.975, 20.106], [1.8, 3.134, 23.323], [5.904, 5.286, 15.909], [8.342, 1.388, 23.694], [0.329, 10.135, 21.938], [9.715, 8.384, 22.224], [10.464, 3.299, 14.569], [10.483, 6.62, 17.956], [0.327, 3.136, 21.936], [1.452, 4.24, 15.957], [5.154, 8.05, 15.675], [7.947, 7.718, 16.122], [3.052, 10.142, 21.74], [5.77, 8.356, 20.244], [1.801, 10.135, 23.325], [1.801, 6.634, 23.319], [7.052, 6.635, 23.327], [10.46, 1.163, 16.715], [1.02, 3.221, 19.676], [4.467, 8.387, 22.221], [9.174, 1.722, 15.226], [3.095, 8.387, 23.691], [6.216, 10.246, 19.721], [6.436, 6.494, 19.814], [5.02, 10.136, 18.143], [7.048, 3.134, 23.324], [10.26, 8.9, 16.067], [6.167, 3.024, 19.779], [9.112, 5.085, 18.246], [0.652, 1.386, 23.751], [2.535, 10.037, 16.877], [3.095, 4.884, 23.689], [9.715, 1.385, 22.224], [9.076, 0.94, 18.491], [5.904, 8.389, 23.751], [5.577, 3.134, 21.933], [2.614, 7.308, 18.742], [7.41, 1.477, 19.621], [5.426, 2.978, 17.876], [6.783, 3.567, 16.338], [3.053, 6.637, 21.735], [2.096, 4.959, 19.823], [5.579, 6.637, 21.937], [4.462, 1.384, 22.224], [0.654, 4.888, 23.749], [5.197, 6.732, 18.269], [8.303, 10.135, 21.74], [7.05, 10.135, 23.323], [9.713, 4.886, 22.224], [8.345, 8.385, 23.697], [3.596, 5.53, 18.626], [0.654, 8.382, 23.75], [0.897, 6.731, 19.779], [9.2, 8.272, 17.886], [7.416, 4.51, 19.265], [8.401, 4.653, 16.494], [7.999, 6.839, 18.661], [8.192, 2.102, 17.082], [8.301, 6.635, 21.741], [0.329, 6.634, 21.929], [5.903, 4.885, 23.748], [4.898, 1.377, 20.109], [2.379, 2.117, 18.985], [4.466, 4.885, 22.219], [5.901, 1.384, 23.75], [3.048, 3.131, 21.736], [3.094, 1.387, 23.699], [4.974, 4.872, 20.113], [8.299, 3.139, 21.739], [9.984, 8.09, 20.086], [5.581, 10.136, 21.931], [0.818, 6.533, 13.103], [0.026, 9.854, 18.4], [10.447, 3.487, 12.798], [6.426, 0.919, 13.833], [2.06, 7.521, 12.148], [0.364, 3.896, 17.734], [8.771, 8.757, 14.338], [2.452, 2.363, 16.109], [4.818, 5.604, 13.146], [3.804, 1.42, 17.746], [4.038, 8.465, 17.374], [0.033, 5.118, 12.247], [2.973, 4.984, 16.897], [7.358, 2.668, 14.636], [0.81, 10.108, 16.826], [7.903, 9.735, 18.548], [10.07, 1.777, 19.978], [1.338, 5.78, 14.613], [7.96, 0.158, 14.991], [3.139, 3.686, 14.2], [6.442, 6.904, 15.575], [10.061, 7.67, 13.214]]}, "structure_after_r2SCAN": {"cell_angstrom": [10.5, 10.5, 29.0], "elements": "O O O Si O O Si Si O O O O O O Si O O Si Si O O O Si O O Si Si Si Si O O O Si Si O O O O O O O O O Si O Si O O O O O O Si Si Si O Si O Si O Si O O Si O Si Si O O O O O O O Hf O O O Hf O O O Hf O O O O Hf Hf Hf O Hf Hf Hf O Hf Hf O Hf O Hf Hf O O O Hf Hf O O O O O Hf O O O Hf O O O Hf Hf O Hf O Hf Hf O O O O O O O O O Hf O O O O O O O Ge O Ge Lu O O Lu O O Lu Lu O O O Ge O O O O O Ge O", "tags": "0010101110110011100001100000111101010111100011001100110001111111000011002121222112111212221121211121112122122111121222122221211111122211222212121111111111111111111111", "positions_angstrom": [[1.993, 1.491, 8.843], [4.124, 2.274, 7.446], [1.01, 2.341, 11.831], [9.264, 4.665, 5.922], [6.232, 7.599, 11.419], [5.684, 2.677, 5.415], [4.528, 10.094, 9.533], [5.16, 2.321, 10.885], [8.378, 8.951, 10.177], [8.797, 4.752, 7.476], [7.292, 9.742, 12.556], [1.444, 5.8, 9.618], [2.145, 7.383, 7.906], [10.11, 0.345, 8.598], [5.777, 4.966, 9.883], [8.457, 0.917, 10.307], [3.046, 3.599, 9.758], [0.971, 0.713, 7.836], [4.201, 2.12, 5.84], [4.209, 0.537, 5.478], [8.827, 8.846, 5.931], [4.464, 3.061, 12.134], [8.708, 10.252, 9.216], [0.707, 1.694, 6.553], [6.186, 9.282, 5.911], [2.077, 8.446, 6.674], [9.853, 7.606, 6.241], [4.667, 9.713, 6.299], [3.238, 2.14, 14.598], [10.332, 0.622, 13.579], [6.569, 5.144, 11.298], [6.788, 5.102, 8.656], [0.854, 7.152, 8.871], [3.852, 4.441, 12.77], [7.365, 2.613, 7.545], [5.562, 3.349, 9.74], [4.688, 10.034, 7.888], [1.457, 10.211, 11.672], [3.317, 9.189, 10.135], [0.792, 8.352, 9.944], [2.469, 1.13, 13.613], [10.065, 7.369, 7.868], [2.804, 2.816, 5.267], [7.881, 3.848, 8.463], [5.948, 9.733, 10.172], [8.136, 2.282, 11.037], [1.689, 9.894, 7.278], [1.978, 3.761, 7.544], [7.215, 6.713, 13.606], [4.334, 5.752, 9.828], [3.549, 8.567, 5.998], [7.71, 10.076, 7.935], [1.142, 0.927, 12.678], [2.825, 5.148, 10.172], [2.926, 2.761, 8.413], [8.186, 3.61, 5.249], [1.425, 3.113, 6.159], [4.684, 1.547, 14.946], [7.02, 8.998, 11.142], [8.932, 2.778, 12.35], [6.237, 6.311, 12.402], [6.604, 1.941, 11.618], [4.356, 1.118, 10.188], [1.952, 8.835, 10.998], [9.304, 6.249, 5.505], [7.235, 2.443, 5.923], [7.643, 9.903, 6.324], [7.726, 0.898, 5.632], [8.415, 3.411, 9.903], [2.707, 5.004, 11.786], [0.268, 4.088, 5.588], [0.856, 7.983, 5.69], [8.53, 5.149, 23.301], [10.264, 5.221, 19.724], [1.986, 3.396, 22.925], [6.122, 5.647, 15.829], [8.528, 1.65, 23.296], [0.514, 10.397, 21.54], [9.901, 8.646, 21.826], [10.682, 3.393, 14.291], [10.708, 6.839, 17.57], [0.512, 3.398, 21.538], [1.587, 4.403, 15.695], [5.417, 8.36, 15.259], [8.194, 8.006, 15.783], [3.237, 10.404, 21.342], [6.068, 8.613, 19.904], [1.987, 10.397, 22.927], [1.987, 6.896, 22.921], [7.237, 6.897, 22.929], [10.549, 1.37, 16.319], [1.235, 3.444, 19.376], [4.653, 8.649, 21.823], [9.172, 2.026, 14.942], [3.281, 8.649, 23.293], [6.438, 10.494, 19.342], [6.638, 6.781, 19.413], [5.221, 10.32, 17.791], [7.234, 3.396, 22.926], [10.541, 9.116, 15.759], [6.338, 3.263, 19.403], [9.353, 5.293, 17.806], [0.838, 1.648, 23.353], [2.724, 10.286, 16.541], [3.281, 5.146, 23.291], [9.9, 1.647, 21.826], [9.275, 1.194, 18.157], [6.09, 8.651, 23.353], [5.763, 3.396, 21.535], [2.801, 7.532, 18.332], [7.595, 1.726, 19.281], [5.505, 3.214, 17.539], [6.993, 3.931, 16.206], [3.239, 6.899, 21.337], [2.326, 5.187, 19.429], [5.765, 6.899, 21.539], [4.648, 1.646, 21.826], [0.84, 5.15, 23.351], [5.363, 7.073, 17.936], [8.488, 10.398, 21.342], [7.236, 10.397, 22.925], [9.899, 5.148, 21.826], [8.531, 8.647, 23.299], [3.811, 5.776, 18.232], [0.84, 8.644, 23.352], [1.105, 6.946, 19.391], [9.434, 8.514, 17.575], [7.543, 4.625, 18.514], [8.746, 4.889, 16.003], [8.228, 7.043, 18.302], [8.406, 2.442, 16.827], [8.487, 6.897, 21.343], [0.515, 6.897, 21.531], [6.089, 5.147, 23.35], [5.076, 1.627, 19.703], [2.494, 2.222, 18.73], [4.652, 5.147, 21.821], [6.087, 1.647, 23.352], [3.234, 3.393, 21.338], [3.28, 1.649, 23.301], [5.226, 5.141, 19.722], [8.485, 3.401, 21.341], [10.201, 8.332, 19.679], [5.767, 10.398, 21.533], [0.838, 6.636, 12.884], [0.231, 10.14, 18.078], [10.527, 3.607, 12.549], [6.406, 0.96, 13.812], [2.15, 7.589, 12.028], [0.554, 4.057, 17.454], [9.095, 9.148, 14.067], [2.487, 2.497, 15.975], [4.86, 5.664, 13.051], [3.982, 1.601, 17.493], [4.217, 8.706, 16.946], [0.045, 5.231, 12.0], [3.147, 5.189, 16.538], [7.244, 2.847, 14.522], [1.004, 10.39, 16.504], [8.11, 9.984, 18.191], [10.244, 2.018, 19.647], [1.395, 5.931, 14.371], [8.048, 0.39, 14.884], [3.163, 3.75, 14.068], [6.704, 7.188, 15.273], [10.099, 7.794, 12.902]]}, "run_times": ["melt and quench of 2 cells with the learned potential PET-MAD, 64 runs (166 atoms): 2,081 to 5,269 s each on 4 vCPUs (AMD EPYC, Intel Xeon).", "r²SCAN relaxation, 128 runs (166 atoms): 111 to 739 s each on 16 vCPUs (AMD EPYC, Intel Xeon).", "HSE06 single point, 4 runs (166 atoms): 415 to 2,049 s each on 16 vCPUs (AMD EPYC, Intel Xeon)."]}